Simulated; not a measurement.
{"formula": "CuP10", "space_group": "P-1", "property": "point defect", "of": {"defect": "S on P's site", "site": ["P", "2i", 0.2504, 0.9054, 0.5453]}, "method": {"name": "HSE06 supercell at one k-point, with the atoms held where r²SCAN+rVV10 left them after a search in PBEsol, and corrected for its size", "program": "VASP 6.6.1, with our DFT code for the band gap and the permittivities, and pydefect 0.10.1 for the correction"}, "notes": ["Only the nearest neighbours are listed, so longer bonds may be left out.", "The remaining notes are on the crystal's structure and ground state.", "The gap in r²SCAN+rVV10 is typically 20 to 30% too narrow, by our tests."], "caution": "Some of these results are doubtful; see the notes after them.", "values": {"host_band_gap_eV": 1.67, "stable_charges": [1, 0, -1], "transition_levels": [{"charges": "+1/0", "above_valence_band_eV": 1.38, "below_conduction_band_eV": 0.29}, {"charges": "0/-1", "above_valence_band_eV": 1.47, "below_conduction_band_eV": 0.2}]}, "structure": {"cell": {"a": 7.114, "b": 11.495, "c": 11.83, "alpha": 68.08, "beta": 83.5, "gamma": 84.02}, "sites": [["Cu", "2i", 0.2294, 0.1176, 0.468], ["Cu", "2i", 0.2262, 0.823, 0.7524], ["P", "2i", 0.0542, 0.3203, 0.9201], ["P", "2i", 0.0547, 0.5482, 0.6916], ["P", "2i", 0.0619, 0.8305, 0.462], ["P", "2i", 0.0672, 0.1018, 0.2005], ["P", "2i", 0.1626, 0.8968, 0.2638], ["P", "2i", 0.1672, 0.6307, 0.5004], ["P", "2i", 0.1725, 0.1276, 0.0086], ["P", "2i", 0.1848, 0.355, 0.7338], ["P", "2i", 0.2258, 0.4393, 0.9776], ["P", "2i", 0.2491, 0.2044, 0.259], ["P", "2i", 0.2504, 0.9054, 0.5453], ["P", "2i", 0.239, 0.6117, 0.795], ["P", "2i", 0.4796, 0.4271, 0.2918], ["P", "2i", 0.4892, 0.6497, 0.0567], ["P", "2i", 0.4766, 0.9063, 0.2677], ["P", "2i", 0.4881, 0.1594, 0.5327], ["P", "2i", 0.4794, 0.6381, 0.5127], ["P", "2i", 0.4849, 0.1471, 0.0131], ["P", "2i", 0.4925, 0.8862, 0.7923], ["P", "2i", 0.5002, 0.6278, 0.2487]], "relaxed_in": "r²SCAN+rVV10", "starting_structure": "a calculated one from the Materials Project"}, "ground_state": {"method": "r²SCAN+rVV10", "program": "our DFT code", "energy_above_hull_meV_per_atom": 0, "magnetic_order": "none"}, "notes_on_the_results": {"notes": ["Charges from +1 to −1 were calculated, in a supercell of 88 atoms whose images lie 12.9 Å apart. There, at one mean-value k-point, away from Γ, VASP relaxed 13 defect structures with PBEsol, and then, with r²SCAN+rVV10, the best at each charge that the defect held. A relaxation stops, often at its first step in the second functional, once it is predicted to gain under 4 meV more in the first or 8 meV in the second, and that gain is counted. One that runs out of steps may have up to 50 meV left. The size correction (after Kumagai and Oba) uses a static permittivity of 7.8 to 12.4 by axis. Of three sites it is on the one that is lowest at a charge of +1, by 0.34 and 0.41 eV in PBEsol. Its other charges were started only there, and on another site its levels may differ. Of the 20 sites that P has, only three were calculated.", "VASP then ran HSE06 on three of the defect's structures and on the perfect cell, with the atoms held. Those are the states that were stable in r²SCAN or might become so, and the hybrid hasn't tested any other charge. The valence-band top is the perfect cell's highest level, moved by r²SCAN's step from its k-point to the true top, and the gap of 1.7 eV is HSE06's by our DFT code.", "As the Fermi level rises through the gap, the defect's charge goes from +1 to 0, then −1. (+1/0) lies 1.38 eV above the valence-band top and 0.29 eV below the conduction-band bottom. (0/−1) lies 1.47 eV above the valence-band top and 0.20 eV below the conduction-band bottom.", "Counting from the valence-band top, the study from r²SCAN+rVV10's energies, in the same gap, has (+1/0) at 1.20 eV; (0/−1) at 1.39 eV.", "At a charge of +1, it has 2 P at 2.16 Å and 2 Cu at 2.34 Å, where P had 2 P at 2.17 Å and 2 Cu at 2.26 Å. At a charge of 0, with one unpaired electron and 72% of the atoms' spin on one P and one S, it has 1 P at 2.10 Å and 2 Cu at 2.30 to 2.33 Å, where P had 2 P at 2.17 Å and 2 Cu at 2.26 Å (of which 1 P is now 2.66 Å away). At a charge of −1, it has 1 P at 2.07 Å and 2 Cu at 2.28 Å, where P had 2 P at 2.17 Å and 2 Cu at 2.26 Å (of which 1 P is now 3.12 Å away), and one P atom has moved 0.8 Å away from the defect's site.", "The charge 0 is stable by only 0.05 eV, which is within this method's error, so it may not be stable at all."], "on_the_method": {"known_error": "Twenty donors' levels were 0.13 eV from measured ones on average, but the eight deeper than 0.1 eV were 0.3 off and the worst 1.2."}}, "run_times": {"this_property": ["Our DFT code, r²SCAN single point, 2 runs (44 atoms): 15 s (12 k-points) and 27 s (54 k-points) on 16 vCPUs (AMD EPYC).", "Our DFT code, r²SCAN single point with band energies, 3 runs (44 atoms, 12 k-points): from 28 s (bands at 45 k-points) to 51 s (bands at 84 k-points) on 16 vCPUs (AMD EPYC), summing to 1.9 min.", "Our DFT code, HSE06 single point with band energies (44 atoms, 8 k-points, bands at 5 k-points): 7.0 min on 32 vCPUs (AMD EPYC).", "Our DFT code, r²SCAN single point with band energies (44 atoms, 24 k-points, bands at 4 k-points): 15 s on 16 vCPUs (AMD EPYC).", "Our DFT code, r²SCAN DFPT Γ-point phonons, permittivity and Born charges with their ground state (44 atoms, 36 k-points, further k-points of its own for the field's response): 10 min on 16 vCPUs (AMD EPYC).", "pydefect, finite-size charge corrections, 14 runs: 2 to 3 s each on 4 vCPUs (AMD EPYC), summing to 29 s.", "Its runs, timed or not, include those on the perfect crystal, and the semilocal search for the defect's structures."]}}